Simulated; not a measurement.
{"formula": "Na3HoSc2Se6", "space_group": "C2/m", "property": "refractive index and optical absorption", "method": {"name": "r²SCAN by independent particles, moved to HSE06's gap, without excitons, local fields, phonons or spin–orbit coupling", "program": "our DFT code", "known_error": "We have no test with 4f electrons held in the core, and in our tests on 54 other crystals with direct gaps over 1.2 eV, it missed the refractive index measured below the gap by 3% on average."}, "notes": ["The 4f electrons of Ho are held in the core, so every transition from or to them is missing, and the real crystal can absorb light below these onsets.", "The onsets share the error of HSE06's gap. In our tests on six semiconductors with 4f electrons in the core, HSE06's gap was narrower than the measured one, mostly an edge of absorption, by 0.35 eV on average and by up to 0.6.", "Coordinates of k are in the reciprocal axes of the conventional cell.", "The remaining notes are on the crystal's structure and ground state.", "Ho is calculated as trivalent, with its 4f electrons held in the core, so their moment and levels are left out. Its PAW file is pslibrary's, regenerated with an added f projector that was set by agreement with VASP.", "The gap in r²SCAN is typically 20 to 30% too narrow, by our tests."], "caution": "Some of these results are doubtful; see the notes after them.", "structure": {"cell": {"a": 6.907, "b": 11.966, "c": 7.268, "beta": 108.5}, "sites": [["Na", "2a", 0, 0, 0], ["Na", "4g", 0, 0.3354, 0], ["Ho", "2d", 0, 0.5, 0.5], ["Sc", "4h", 0, 0.167, 0.5], ["Se", "4i", 0.2305, 0, 0.723], ["Se", "8j", 0.2464, 0.3281, 0.7228]], "relaxed_in": "r²SCAN", "starting_structure": "a calculated one from the Alexandria database"}, "values": {"refractive_index_at_long_wavelengths": 2.43, "electronic_permittivity": 5.91, "refractive_index_at_589_nm": 2.63, "refractive_index_at_589_nm_by_polarisation": {"perpendicular to the ab plane": 2.46, "along b": 2.71, "along a": 2.71}, "birefringence_at_long_wavelengths": 0.175, "birefringence_at_589_nm": 0.259, "abbe_number": null, "onset_of_direct_absorption_at_1_per_μm_eV": 3.1, "onset_above_band_gap_eV": 0.75, "onset_of_direct_absorption_at_10_per_μm_eV": 3.21, "direct_absorption_at_589_nm_per_μm": 0, "efficiency_of_an_ideal_solar_cell_0.5_μm_thick_by_direct_absorption_percent": 2.6}, "ground_state": {"method": "r²SCAN", "program": "our DFT code", "energy_above_hull_meV_per_atom": 5, "magnetic_order_without_4f_moments": "none"}, "notes_on_the_results": {"notes": ["Every transition is moved up by 0.59 eV, which makes the least direct gap 2.97 eV, as in HSE06. The band gap in HSE06 is 2.35 eV, and without phonons nothing is absorbed between the two.", "The transition across r²SCAN's least direct gap, at a point near k = (0.01, 0.75, 0), is forbidden or nearly so: its Kane energy 2|p|²/m is under 0.01 eV. The first transition at that point whose mean Kane energy is 1 eV or more lies 0.86 eV higher.", "Some polarisation reaches 1 per μm at 3.09 eV, and at 3.23 eV all of them do, a spread of 0.13 eV. The first polarisation lies along a and the last perpendicular to the ab plane, 89° apart.", "Up to 10 eV, the mean ε₂, smoothed by 0.1 eV, has peaks of 10 at 3.7 eV, 8.3 at 5.4 eV and 6.4 at 7.8 eV.", "The mean index rises by 0.1949 from 656 to 486 nm, for an Abbe number of 8.4, which doesn't count, since with phonons the crystal would absorb some of that light across its indirect gap.", "Sunlight (AM1.5G) offers 8.2 mA/cm² above the band gap of 2.35 eV, of which a film 500 nm thick on a mirror, with no reflection at its front, absorbs 1.4 by direct transitions. With only the radiative loss of a perfect absorber with that gap, a film's efficiency would be 2.6%. With so indirect a gap a real film also absorbs with a phonon's help, as silicon does, and could be far more efficient."]}, "run_times": {"this_property": ["Our DFT code, HSE06 single point with band energies (12 atoms, 36 k-points, bands at 4 k-points): 66 s on 16 vCPUs (AMD EPYC).", "Our DFT code, r²SCAN single point with independent-particle optics (12 atoms, 4×4×4 k-mesh, 146 bands, k·p interpolation between the k-points): 43 s on 4 vCPUs (AMD EPYC).", "Our DFT code, r²SCAN single point with independent-particle optics (12 atoms, 4×4×4 k-mesh, 1 k-point for the optics, 36 empty bands): 15 s on 4 vCPUs (AMD EPYC).", "Together these used 21 vCPU-minutes."]}}